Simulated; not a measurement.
{"formula": "MnOF2", "space_group": "P-1", "property": "refractive index and optical absorption", "method": {"name": "r²SCAN+U+rVV10 by independent particles, moved to HSE06's gap, without excitons, local fields, phonons or spin–orbit coupling", "program": "dft", "known_error": "We have no test on magnets, and in our tests on 54 other crystals with direct gaps over 1.2 eV, it missed the refractive index measured below the gap by 3% on average."}, "notes": ["Those differ slightly, which adds to the error of any difference between the runs, and can by itself fail a check.", "In a magnet one shift for all transitions is crude, and those within an ion's own shell, which colour many such crystals, are missing. Local fields would lower the index and the absorption most for light polarised perpendicular to its layers. In our tests on four layered semiconductors, that index less the one within the layers was 0.2 to 0.6 too high, so a large birefringence may be half the real one, and a small one many times too small or of the wrong sign.", "Local fields, which are strong in an O–O pair, would lower the index most along its bond, and can halve the birefringence.", "The onsets share the error of HSE06's gap. In our tests on 44 magnetic insulators of 3d metals, HSE06 missed the measured gap, mostly an edge of absorption, by 0.7 eV on average, and was usually too wide.", "The remaining notes are on the crystal's structure and ground state.", "The crystal's structure is within 0.1 Å of space group C2/m.", "In our tests on five chlorides and bromides, the gap in r²SCAN with a U was up to 1.5 eV too narrow. We have tested no fluoride, whose gap may be several eV too narrow.", "r²SCAN+U+rVV10 can choose the wrong magnetic order, or give one to a crystal that really has none."], "caution": "The crystal's structure or ground state is in some doubt; see the notes after the results.", "structure": {"cell": {"a": 3.316, "b": 5.737, "c": 6.996, "alpha": 105.88, "beta": 103.65, "gamma": 89.97}, "sites": [["Mn", "2i", 0.2625, 0.2578, 0.5225], ["O", "2i", 0.5172, 0.6083, 0.0392], ["F", "2i", -0.1745, 0.4817, 0.6502], ["F", "2i", 0.3166, 0.9489, 0.6357]], "relaxed_in": "r²SCAN+U+rVV10 (U = 1.7 eV on Mn)", "starting_structure": "a calculated one from the Alexandria database"}, "values": {"refractive_index_at_long_wavelengths": 1.43, "electronic_permittivity": 2.05, "refractive_index_at_589_nm": 1.45, "refractive_index_at_589_nm_by_polarisation": {"at 28° from c": 1.4, "at 12° from a": 1.42, "at 29° from b": 1.51}, "birefringence_at_long_wavelengths": 0.103, "birefringence_at_589_nm": 0.107, "abbe_number": 45, "onset_of_direct_absorption_at_1_per_μm_eV": 3.72, "onset_above_band_gap_eV": 0.02, "onset_of_direct_absorption_at_10_per_μm_eV": 4.81, "direct_absorption_at_589_nm_per_μm": 0, "efficiency_of_an_ideal_solar_cell_0.5_μm_thick_by_direct_absorption_percent": 0.4}, "ground_state": {"method": "r²SCAN+U+rVV10", "program": "dft", "energy_above_hull_meV_per_atom": 165, "magnetic_order": "antiferromagnetic", "kind_of_order_is_decided_in_this_method": false}, "notes_on_the_results": {"notes": ["Every transition is moved up by 1.52 eV, which makes the least direct gap 3.72 eV, as in HSE06. That is also its band gap, to within 0.02 eV.", "The transition across r²SCAN+U+rVV10's least direct gap is forbidden or nearly so: its Kane energy 2|p|²/m is under 0.01 eV. No transition at that point up to 3.0 eV higher has a mean Kane energy of 1 eV.", "Some polarisation reaches 1 per μm at 3.72 eV, and each has done so by 4.76 eV. But they don't all reach it at once until 5.42 eV.", "Up to 11 eV, the mean ε₂, smoothed by 0.1 eV, has 5 peaks, of which the lowest in energy and the most prominent are 0.15 at 3.8 eV, 0.59 at 5.2 eV, 0.44 at 7.5 eV and 2.0 at 9.6 eV.", "The mean indices, the absorption, its onsets and the efficiency are from n and k averaged over the three principal polarisations, whose permittivities are the eigenvalues of the complex tensor. The electronic permittivity is the mean of those eigenvalues in the static limit, and so needn't be the mean index squared.", "The remaining notes are on the crystal's structure and ground state.", "The crystal's relaxation moved far from the starting structure.", "Started from a learned potential's guess instead, DFT relaxes the crystal into another form, with space group C2/m and 12.49 Å³ per atom, which is 37 meV per atom lower, and which the energy above the hull doesn't count.", "Another structure of this formula, one from the Materials Project in space group P2_1/c, lies 27 meV per atom below the crystal.", "The crystal holds O₂ or O₃ units that are hardly reduced. They gain from oxygen's fitted energy without having reacted, so it looks more stable than it is.", "The magnetic order is undecided, since the lowest states are too close to rank with confidence.", "The gap depends on the order: in r²SCAN+U+rVV10 and on the same k-points, another state, with a net moment of 4.0 μB per formula unit, has a gap that is 0.39 eV narrower."]}, "run_times": {"this_property": ["HSE06 single point with band energies (16 atoms, 36 k-points, bands at 7 k-points, spin-polarised): 39 s on 16 vCPUs (Intel Xeon).", "PBEsol+U single point (16 atoms, 12 k-points, spin-polarised): 9 s on 4 vCPUs (Intel Xeon).", "PBEsol+U single point (16 atoms, 12 k-points, spin-polarised): 9 s on 16 vCPUs (Intel Xeon).", "HSE06 single point with band energies, 2 runs (16 atoms, 36 k-points, bands at 7 k-points, spin-polarised): 5.5 to 8.0 min each on 16 vCPUs (Intel Xeon).", "PBEsol+U search for the lowest filling of the orbitals (16 atoms, 12 k-points, spin-polarised, light settings): 10 s on 4 vCPUs (Intel Xeon).", "r²SCAN+U+rVV10 single point with independent-particle optics (16 atoms, 192 k-points, 72 empty bands, k·p interpolation between the k-points, spin-polarised): 25 min on 16 vCPUs (Intel Xeon).", "r²SCAN+U+rVV10 single point with independent-particle optics (16 atoms, 192 k-points, 1 k-point for the optics, 44 empty bands, spin-polarised): 5.0 min on 4 vCPUs (Intel Xeon).", "Together these used 11 vCPU-hours."]}}